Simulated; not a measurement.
{"formula": "LiIrTl2H6", "space_group": "P-3m1", "property": "refractive index and optical absorption", "method": {"name": "r²SCAN by independent particles, moved to HSE06's gap, without excitons, local fields, phonons or spin–orbit coupling", "program": "dft", "known_error": "In our tests on 54 crystals with direct gaps over 1.2 eV, it missed the refractive index measured below the gap by 3% on average, while Abbe numbers were about a quarter too high, and absorption near the edge was often only half the measured."}, "notes": ["If p, d or f levels of Ir and Tl form a band edge, spin–orbit coupling mixes them, which can brighten a weak or forbidden transition, though not one that parity forbids.", "The onsets share the error of HSE06's gap. In our tests on nine compounds of Pd, Pt or Ir without moments, none an oxide, fluoride or chloride, HSE06 missed the measured gap by 0.3 eV on average, either way.", "The remaining notes are on the crystal's structure and ground state.", "The gap in r²SCAN is typically 20 to 30% too narrow, by our tests."], "caution": "Some of these results are doubtful; see the notes after them.", "values": {"refractive_index_at_long_wavelengths": 2.36, "electronic_permittivity": 5.57, "refractive_index_at_589_nm": 2.5, "refractive_index_at_589_nm_by_polarisation": {"across c": 2.54, "along c": 2.4}, "birefringence_at_long_wavelengths": 0.127, "birefringence_at_589_nm": 0.144, "abbe_number": null, "onset_of_direct_absorption_at_1_per_μm_eV": 3.22, "onset_above_band_gap_eV": 0.75, "onset_of_direct_absorption_at_10_per_μm_eV": 3.54, "direct_absorption_at_589_nm_per_μm": 0, "efficiency_of_an_ideal_solar_cell_0.5_μm_thick_by_direct_absorption_percent": 2.0}, "structure": {"cell": {"a": 5.557, "c": 5.008}, "sites": [["Li", "1a", 0, 0, 0], ["Ir", "1b", 0, 0, 0.5], ["Tl", "2d", "1/3", "2/3", 0.2466], ["H", "6i", 0.1421, 0.8579, 0.693]], "relaxed_in": "r²SCAN", "starting_structure": "a calculated one, made by putting other elements into a structure from the Materials Project or the Crystallography Open Database and relaxing it with the learned potential PET-OMat"}, "ground_state": {"method": "r²SCAN", "program": "dft", "energy_above_hull_meV_per_atom": 8, "magnetic_order": "none"}, "notes_on_the_results": {"notes": ["Every transition is moved up by 0.58 eV, which makes the least direct gap 3.20 eV, as in HSE06. The band gap in HSE06 is 2.47 eV, and without phonons nothing is absorbed between the two.", "The transition across r²SCAN's least direct gap, at L, is forbidden or nearly so: its Kane energy 2|p|²/m is under 0.01 eV. The first transition at that point whose mean Kane energy is 1 eV or more lies 1.41 eV higher.", "The polarisations' onsets lie close together: their spread, from where one reaches 1 per μm to where all do, is 0.02 eV.", "Up to 10 eV, the mean ε₂, smoothed by 0.1 eV, has peaks of 10 at 4.8 eV and 8.7 at 6.8 eV.", "The mean index rises by 0.1187 from 656 to 486 nm, for an Abbe number of 12.6, which doesn't count, since with phonons the crystal would absorb some of that light across its indirect gap.", "Sunlight (AM1.5G) offers 6.5 mA/cm² above the band gap of 2.47 eV, of which a film 500 nm thick on a mirror, with no reflection at its front, absorbs 1.0 by direct transitions. With only the radiative loss of a perfect absorber with that gap, a film's efficiency would be 2.0%. With so indirect a gap a real film also absorbs with a phonon's help, as silicon does, and could be far more efficient.", "Spin–orbit coupling, which is left out, narrows the least direct gap by 0.09 eV, and may move the onsets by as much."]}, "run_times": {"this_property": ["HSE06 single point with band energies (10 atoms, 80 k-points, bands at 2 k-points): 18 s on 16 vCPUs (Intel Xeon).", "r²SCAN single point with independent-particle optics (10 atoms, 150 k-points, 61 bands, k·p interpolation between the k-points): 18 s on 4 vCPUs (AMD EPYC).", "r²SCAN single point with independent-particle optics (10 atoms, 150 k-points, 1 k-point for the optics, 22 empty bands): 5 s on 4 vCPUs (AMD EPYC).", "Together these used 6.3 vCPU-minutes."]}}